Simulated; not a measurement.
{"formula": "Ca3Al2Ge2", "space_group": "Immm", "property": "barrier to an atom's migration", "of": {"atom": "Ca", "mechanism": "interstitial", "path": "the easiest that leads in all three directions"}, "method": {"name": "r²SCAN in a supercell, on paths from nudged elastic bands in the learned potential PET-MAD", "program": "The DFT code, with UPET 0.3.1 and ASE 3.30 for the paths", "known_error": ""}, "notes": ["The barrier is the least energy, above the lowest form of one isolated interstitial, at which the hops that were found join into one network in three directions. The energy to make the interstitial, its binding to other defects, and zero-point motion are left out.", "The supercell has 63 atoms and repeats every 12.3 Å, with the crystal's lattice held. The interstitial is neutral, since the crystal is a metal.", "The potential's own figures, the hops' lengths and the size corrections come from structures that the learned potential PET-MAD relaxed and DFT didn't. The potential was trained on r²SCAN.", "Each energy has its own size correction, for the strain between the defect and its periodic copies, which the potential finds in a cell of 315 atoms.", "DFT starts each form from the potential's structure, and can relax it into another, so two forms with one energy in DFT may have become the same.", "An element's sites are numbered in the order in which the structure lists them.", "The search follows a limited number of forms and hops, and can miss a lower path.", "Fixed settings of the search for hops, unless a run says otherwise: BFGS relaxes the defect's forms to 0.015 eV/Å or for 150 steps, whichever comes first. Each hop is first relaxed halfway along, in up to 5 of the roomiest ways past the atoms in between. Only hops that may bear on a barrier, and a few more, get a band, by one of those ways. Another way gets one only if its middle lies below that band's top, so a lower way can be missed. A band starts with 5 to 9 images between its ends, and has springs of 1 eV/Å² and the improved tangent. FIRE moves it to 0.3 eV/Å or for 25 steps, and then, with its top image climbing and looser limits for the others, to 0.04 eV/Å or for 80 steps. A band that passes a resting place is split there. A top image that hasn't settled is then moved on its own, by BFGS. A hop is given up if its ends relax to other places, if over 0.12 eV/Å is left on its top image, or if an atom jumps over 2.2 Å between images. In a larger cell BFGS relaxes each form and saddle to 0.01 eV/Å or for 110 steps, with a saddle kept from moving along its unstable mode, or along its band if none is found. It counts as lost there if its fastest atom's distance to one of its 4 nearest neighbours changes by over 0.3 Å. Any band still running 120 minutes into the search is stopped, and so is any relaxation at 180 minutes.", "Fixed settings of the denser bands in PET-MAD: up to 12 hops that still have no saddle, and may decide the easiest path or the barrier that was asked for, get such bands from two starts, and keep the lower. Those have 7 to 35 images between their ends, whatever number the run has set, and springs of 5 eV/Å². FIRE moves them whole for up to 250 steps, and only then do their top images climb, by BFGS. They are given up 220 minutes into the search, and in this potential the search's other two limits on time are 180 minutes longer than usual.", "Fixed settings of DFT's correction of a hop: it takes up to 10 quasi-Newton steps, which start from the potential's force constants and move no atom over 0.2 Å. They end once the next is predicted to change the energy by under 0.02 eV, or 0.06 after the last that is allowed, and that change is added. A saddle whose first forces reach 0.15 eV/Å (rms) is also tested by a step off it, if any step is left."], "caution": "Some of these results are doubtful; see the notes after them.", "structure": {"cell": {"a": 4.107, "b": 4.568, "c": 18.511}, "sites": [["Ca", "2a", 0, 0, 0], ["Ca", "4j", 0.5, 0, 0.1858], ["Al", "4i", 0, 0, 0.4319], ["Ge", "4j", 0.5, 0, 0.3544]], "relaxed_in": "r²SCAN", "starting_structure": "a calculated one from the Materials Project"}, "values": {"barrier_in_all_three_directions_eV": 0.75, "hops_calculated_in_DFT": [{"between": "form B and form C", "atoms_move_by_Å": [1.81, 1.32], "saddle_above_the_lowest_form_eV": 0.48}, {"between": "form A and form B", "atoms_move_by_Å": [3.14, 2.56, 1.35], "saddle_above_the_lowest_form_eV": 0.75}, {"between": "form A and form C", "atoms_move_by_Å": [2.56, 2.1], "saddle_above_the_lowest_form_eV": 0.75}], "energy_above_the_lowest_form_eV": {"form A": 0.0, "form B": 0.02}, "neighbours_of_the_atom_that_moves_farthest": {"at_the_limiting_saddle": "2 Al at 2.83 to 3.04 Å, 3 Ca at 2.90 to 3.19 Å and 2 Ge at 2.95 Å", "nearest_other_atom_there": "Al at 3.39 Å", "nearest_Al_there_had_they_not_moved": "1.96 to 2.77 Å", "nearest_Al_when_it_is_on_its_lattice_site": "2 at 3.16 Å"}, "size_correction_in_the_barrier_eV": -0.04, "by_the_learned_potential_alone": {"barrier_in_all_three_directions_eV": 0.82, "energies_along_the_limiting_hop_without_size_correction_eV": [0.0, 0.23, 0.7, 0.86, 0.77, 0.64, 0.41, 0.17, 0.09], "limiting_hop_bows_by_Å": 1.2}}, "ground_state": {"method": "r²SCAN", "program": "dft", "energy_above_hull_meV_per_atom": 0, "magnetic_order": "none"}, "notes_on_the_results": {"notes": ["As the potential relaxes it, without DFT, the interstitial can rest in several forms. Form A is at (0.00, 0.00, 0.25), with 4 Ge at 2.80 to 2.94 Å, 4 Ca at 2.89 to 2.94 Å and 1 Al at 3.23 Å. Form B, which is 0.08 eV higher, is a pair of Ca atoms 2.66 Å apart, in place of one on a site of Ca1. Form C, which is 0.67 eV higher, is at (0.50, 0.04, 0.07), with 3 Ca at 2.68 to 2.95 Å, 3 Al at 2.83 to 3.20 Å and 4 Ge at 3.12 to 3.37 Å.", "For the lowest interstitial and the other form, DFT's energy is that of a structure which the potential relaxed and DFT didn't, since DFT's forces on it were already small. The path also needs 1 other kind of hop, with a lower saddle, which this calculation left to the potential.", "On the potential's interstitial and saddle, r²SCAN found forces of 0.06 eV/Å (rms). Relaxing the saddle in r²SCAN moved atoms by up to 0.20 Å. That took 1 step for the saddle.", "Of 18 candidate hops, the potential has a finished band for 13. The search dropped 3 of the 18 beforehand, for lying over about 5 eV halfway or for sliding to another resting place. With no correction for the cell's size, it has the limiting hop's top at 0.86 eV. The lowest hops that this calculation left to the potential are one from form A to form A, in which 2 atoms move together, by 2.38 and 2.38 Å, with its top at 0.28 eV; one from form A to form B, in which 3 atoms move together, by 2.79, 2.38 and 1.32 Å, at 0.36 eV; one from form A to form B, in which 2 atoms move together, by 3.33 and 1.32 Å, at 0.36 eV. Those with no finished band include one from form C to form C, in which 2 atoms move, by 2.47 and 2.45 Å, whose roughly relaxed middle lies at 2.09 eV.", "The easiest path, which crosses the crystal along a, takes 0.13 eV, by a calculation that rests partly on structures which only the potential relaxed.", "In the supercell the potential has 0.28 eV for the saddle that limits its own easiest path, and on the same structures, with no atom moved, a second potential, PET-OMat, has 0.28 eV."]}, "run_times": {"this_property": ["The learned potential PET-MAD, relaxations and nudged elastic bands for an interstitial's hops, then single points of the smaller cell in PET-OMat (64 atoms, at least 13 paths, minima and saddles relaxed again with 316 atoms): 20 min on 16 vCPUs (AMD EPYC).", "The learned potential PET-MAD, finite-difference Hessian to precondition DFT's steps, 5 runs (64 atoms): 47 to 69 s each on 4 vCPUs (AMD EPYC), summing to 4.6 min.", "r²SCAN single point, 8 runs (64 atoms, 45 k-points): 58 s to 2.3 min each on 16 vCPUs (AMD EPYC), summing to 13 min.", "Together these used 9.2 vCPU-hours."]}}